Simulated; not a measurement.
{"material": "amorphous Si₀.₇Hf₀.₃O₁.₇₁N₀.₁₉ on GaN", "family": "amorphous insulators on GaN and silicon carbide", "design": {"channel": "GaN", "host": "Si", "guest": "Hf", "share": 0.3, "nitrogen": 0.1}, "what": "one cell of amorphous Si₀.₇Hf₀.₃O₁.₇₁N₀.₁₉", "formula": "Hf12N8O68Si28", "method": "Quenched from the melt with the learned potential PET-MAD, which also gave the vibrations, and relaxed with its cell in r²SCAN (our DFT code). The gap with vibrations is from one snapshot, so its difference from the gap at rest is noisy. A gap is at Γ. It passes over one filled level for every 20 anions, and up to as many empty ones that are spread over fewer than ten atoms. The optical permittivity is from r²SCAN in VASP.", "check_against_measurements": {"summary": "Barriers for holes were compared with 18 photoemission values from three groups, mostly of simple oxides on GaN. A change of insulator within one group's values was 0.63 eV off, against 1.03 eV for predicting no change, but among the metal oxides alone it was hardly better than predicting no change. Barriers for electrons failed the same check (1.6 eV off, no better than no change), and oxynitrides, the interface's own dipole and the other properties are unchecked.", "properties": {"barrier for holes": {"bar": "missed, with an error in a change of 0.63 eV, where 0.5 was allowed and predicting no change gives 1.03", "least_change_taken_as_resolved": "0.65 eV"}}, "failed": {"barrier for electrons": "an error in a change of 1.63 eV, against a bar of 0.50 and 1.60 for predicting no change"}}, "known_limit": "Against 12 measured cases on GaN and SiC, ten of this method's conduction edges were within about 0.8 eV, as often high as low. MgO's was about 3 eV too low, and that of an oxide of Al and Ti 1.5 eV too high. So a change in the barrier for electrons between insulators was no better than predicting none.", "caveats": ["By our own rule, a cell is partly crystallised if its cations' strongest Bragg peak is over half a perfect crystal's. Glassy ones have 0.15 to 0.4 of it, and some lie between.", "The hybrid's gaps of these glasses can miss those of real films by about 2 eV either way. Silica's is 9.9 eV against a measured 8.9 (Afanas'ev and Stesmans, 2000), and MgO's barriers on GaN are 2.3 eV for holes and 0.1 for electrons, against a measured 1.2 and 2.8 (Supardan and colleagues, 2019)."], "quench_ps": 14.1, "partly_crystallised": false, "density_g_cm3": 3.812, "optical_permittivity_zz": 2.686, "gap_ev": {"r2scan": 4.738, "hse06": 5.739, "dielectric_dependent_pbe0": 7.621, "dielectric_dependent_pbe0_with_vibrations": 7.289}, "cations": {"Hf": {"anions_around": 5.25, "median_bond_angstrom": 2.016}, "Si": {"anions_around": 4.0, "median_bond_angstrom": 1.63}}, "largest_force_left_ev_angstrom": 0.055, "structure_from_learned_potential": {"lattice_angstrom": [[12.16, 0.0, 0.0], [0.0, 12.16, 0.0], [0.0, 0.0, 12.16]], "sites_fractional": [["N", 0.4832, 0.3821, 0.3044], ["O", 0.2957, 0.8703, 0.6017], ["O", 0.9402, 0.6998, 0.6237], ["O", 0.2441, 0.0651, 0.6908], ["Si", 0.2314, 0.8079, 0.5028], ["Si", 0.7621, 0.7826, 0.1279], ["Hf", 0.9979, 0.2239, 0.4613], ["Si", 0.0213, 0.4819, 0.2277], ["O", 0.5368, 0.8, 0.8555], ["O", 0.0368, 0.8944, 0.809], ["O", 0.1274, 0.4935, 0.3072], ["Si", 0.6339, 0.1196, 0.9075], ["O", 0.7577, 0.7887, 0.6244], ["O", 0.99, 0.4463, 0.75], ["Hf", 0.8604, 0.1479, 0.7057], ["Si", 0.9403, 0.9836, 0.0882], ["Hf", 0.6624, 0.2985, 0.6925], ["O", 0.1317, 0.2941, 0.4083], ["O", 0.1992, 0.5161, 0.7481], ["Hf", 0.8469, 0.2406, 0.2142], ["O", 0.599, 0.3426, 0.5559], ["Si", 0.8981, 0.4043, 0.8338], ["O", 0.662, 0.8134, 0.0428], ["Si", 0.5308, 0.9186, 0.8006], ["O", 0.3754, 0.04, 0.3631], ["O", 0.5686, 0.4944, 0.0731], ["Si", 0.3952, 0.3419, 0.2127], ["O", 0.7895, 0.1005, 0.3751], ["O", 0.3639, 0.4191, 0.8773], ["O", 0.9182, 0.5262, 0.2946], ["O", 0.7049, 0.9615, 0.5009], ["O", 0.3883, 0.4359, 0.6471], ["O", 0.152, 0.0517, 0.9107], ["Si", 0.1149, 0.4146, 0.7212], ["O", 0.1522, 0.297, 0.7742], ["O", 0.4838, 0.6929, 0.0314], ["N", 0.8565, 0.8845, 0.1292], ["O", 0.0713, 0.96, 0.1017], ["O", 0.9682, 0.3471, 0.937], ["Si", 0.4409, 0.1075, 0.4576], ["Si", 0.2851, 0.9532, 0.3161], ["Si", 0.2026, 0.3931, 0.3597], ["O", 0.5512, 0.3735, 0.7762], ["Si", 0.9591, 0.4023, 0.0574], ["N", 0.7851, 0.6453, 0.1276], ["O", 0.9329, 0.0193, 0.9584], ["O", 0.6655, 0.5186, 0.2921], ["N", 0.6641, 0.63, 0.9126], ["Si", 0.5343, 0.5151, 0.3154], ["O", 0.828, 0.9694, 0.6861], ["Si", 0.4713, 0.5807, 0.0995], ["Si", 0.6377, 0.1124, 0.1446], ["Si", 0.6974, 0.0953, 0.4698], ["O", 0.3519, 0.5248, 0.0687], ["O", 0.8954, 0.2882, 0.3558], ["O", 0.5042, 0.1231, 0.1212], ["O", 0.7391, 0.7904, 0.2705], ["O", 0.8186, 0.3166, 0.7647], ["Si", 0.7724, 0.616, 0.8282], ["Hf", 0.8051, 0.9492, 0.2834], ["O", 0.407, 0.9505, 0.7669], ["Si", 0.165, 0.3029, 0.1405], ["O", 0.7619, 0.5892, 0.6931], ["Si", 0.0304, 0.0136, 0.8667], ["O", 0.2928, 0.838, 0.3859], ["O", 0.9014, 0.0869, 0.173], ["O", 0.0229, 0.0665, 0.481], ["O", 0.3778, 0.2446, 0.7564], ["Si", 0.0573, 0.956, 0.4154], ["O", 0.4721, 0.6004, 0.2318], ["N", 0.4089, 0.3144, 0.0773], ["O", 0.938, 0.2427, 0.6062], ["Si", 0.7179, 0.9149, 0.6236], ["Hf", 0.786, 0.621, 0.3036], ["O", 0.7003, 0.1127, 0.0221], ["O", 0.5725, 0.1171, 0.4314], ["Hf", 0.2441, 0.1701, 0.8111], ["O", 0.5344, 0.2077, 0.9258], ["N", 0.8255, 0.5031, 0.8925], ["O", 0.5071, 0.5361, 0.4432], ["O", 0.3004, 0.9503, 0.1838], ["Si", 0.813, 0.6656, 0.5938], ["Hf", 0.9183, 0.8211, 0.728], ["Si", 0.4185, 0.3705, 0.7648], ["Hf", 0.7258, 0.5222, 0.0377], ["Hf", 0.4577, 0.3815, 0.4851], ["Si", 0.3306, 0.4104, 0.0046], ["O", 0.6999, 0.1554, 0.797], ["O", 0.3339, 0.1305, 0.9715], ["O", 0.1077, 0.8607, 0.4968], ["O", 0.2312, 0.6791, 0.5331], ["Hf", 0.2118, 0.0323, 0.0746], ["O", 0.4277, 0.0406, 0.5723], ["O", 0.8472, 0.7302, 0.8342], ["Si", 0.4444, 0.1902, 0.0223], ["O", 0.6881, 0.2224, 0.2017], ["N", 0.0294, 0.3406, 0.1689], ["O", 0.7895, 0.6355, 0.4703], ["O", 0.1585, 0.9947, 0.3351], ["O", 0.8314, 0.3811, 0.101], ["Hf", 0.2503, 0.5289, 0.5924], ["O", 0.127, 0.4216, 0.5873], ["O", 0.7269, 0.1604, 0.5862], ["O", 0.2043, 0.3658, 0.0254], ["O", 0.0059, 0.5243, 0.0966], ["Si", 0.5895, 0.7354, 0.9597], ["O", 0.3948, 0.2301, 0.4685], ["O", 0.6641, 0.0054, 0.2138], ["Si", 0.3415, 0.982, 0.6544], ["O", 0.9487, 0.9109, 0.3562], ["O", 0.291, 0.4448, 0.4452], ["O", 0.577, 0.0022, 0.8908], ["O", 0.996, 0.106, 0.7782], ["O", 0.6073, 0.9275, 0.6918], ["O", 0.1689, 0.1723, 0.1311], ["N", 0.261, 0.3401, 0.2411]]}, "structure_after_r2scan": {"lattice_angstrom": [[12.498, -0.147, -0.295], [-0.147, 11.988, 0.397], [-0.295, 0.397, 12.025]], "sites_fractional": [["N", 0.4905, 0.3824, 0.3055], ["O", 0.2822, 0.8679, 0.6278], ["O", 0.9129, 0.6899, 0.6194], ["O", 0.2634, 0.0687, 0.7055], ["Si", 0.217, 0.8217, 0.5202], ["Si", 0.7709, 0.7649, 0.1423], ["Hf", 0.0147, 0.2599, 0.4759], ["Si", 0.0434, 0.4877, 0.2272], ["O", 0.57, 0.8066, 0.8548], ["O", 0.0227, 0.9011, 0.8164], ["O", 0.1584, 0.5104, 0.2918], ["Si", 0.6197, 0.1329, 0.8802], ["O", 0.7086, 0.7371, 0.5687], ["O", 0.9994, 0.4626, 0.7616], ["Hf", 0.8282, 0.1861, 0.6898], ["Si", 0.9296, 0.982, 0.0938], ["Hf", 0.6672, 0.3899, 0.7356], ["O", 0.1489, 0.3081, 0.4041], ["O", 0.2027, 0.4972, 0.7337], ["Hf", 0.8292, 0.2186, 0.2318], ["O", 0.6037, 0.3636, 0.5956], ["Si", 0.913, 0.4101, 0.8463], ["O", 0.6665, 0.7927, 0.0581], ["Si", 0.5533, 0.9142, 0.7724], ["O", 0.3579, 0.0708, 0.3612], ["O", 0.5852, 0.4769, 0.0759], ["Si", 0.4063, 0.3563, 0.2007], ["O", 0.7717, 0.1043, 0.3581], ["O", 0.3646, 0.4713, 0.8857], ["O", 0.9527, 0.5225, 0.3072], ["O", 0.6998, 0.9378, 0.4642], ["O", 0.3895, 0.4636, 0.6455], ["O", 0.1191, 0.0727, 0.9041], ["Si", 0.1029, 0.4101, 0.7114], ["O", 0.1238, 0.2821, 0.7564], ["O", 0.4922, 0.6736, 0.013], ["N", 0.8556, 0.8754, 0.1435], ["O", 0.0575, 0.9644, 0.1108], ["O", 0.9794, 0.3446, 0.9516], ["Si", 0.4402, 0.1132, 0.4589], ["Si", 0.2673, 0.9778, 0.3271], ["Si", 0.2253, 0.4007, 0.3482], ["O", 0.5349, 0.412, 0.8047], ["Si", 0.9676, 0.3971, 0.0709], ["N", 0.7996, 0.6291, 0.1388], ["O", 0.9159, 0.0185, 0.961], ["O", 0.696, 0.4798, 0.2894], ["N", 0.6754, 0.6195, 0.9209], ["Si", 0.5701, 0.4993, 0.3129], ["O", 0.8105, 0.9081, 0.6558], ["Si", 0.4997, 0.5685, 0.1016], ["Si", 0.6303, 0.1016, 0.1277], ["Si", 0.6884, 0.0784, 0.4563], ["O", 0.3824, 0.4954, 0.1057], ["O", 0.9108, 0.2838, 0.3543], ["O", 0.4987, 0.1006, 0.1104], ["O", 0.7564, 0.7626, 0.2866], ["O", 0.8307, 0.3349, 0.7723], ["Si", 0.7773, 0.6107, 0.8393], ["Hf", 0.7983, 0.9366, 0.2914], ["O", 0.4275, 0.941, 0.7675], ["Si", 0.1771, 0.3096, 0.1415], ["O", 0.7489, 0.564, 0.7058], ["Si", 0.0004, 0.0219, 0.8623], ["O", 0.2783, 0.8627, 0.4077], ["O", 0.89, 0.083, 0.1723], ["O", 0.0312, 0.0964, 0.4965], ["O", 0.347, 0.2891, 0.786], ["Si", 0.0511, 0.9847, 0.4322], ["O", 0.5251, 0.6027, 0.2274], ["N", 0.4102, 0.3013, 0.0684], ["O", 0.9168, 0.276, 0.596], ["Si", 0.7024, 0.868, 0.5868], ["Hf", 0.8107, 0.5907, 0.3156], ["O", 0.6792, 0.1101, 0.0015], ["O", 0.5641, 0.1033, 0.4243], ["Hf", 0.2337, 0.1739, 0.8134], ["O", 0.503, 0.1798, 0.9043], ["N", 0.8352, 0.4979, 0.9061], ["O", 0.5514, 0.53, 0.4387], ["O", 0.278, 0.9621, 0.196], ["Si", 0.7949, 0.6372, 0.5894], ["Hf", 0.9252, 0.8151, 0.7184], ["Si", 0.4067, 0.4096, 0.7772], ["Hf", 0.7407, 0.5052, 0.0539], ["Hf", 0.4689, 0.3958, 0.4968], ["Si", 0.3382, 0.4117, 0.0037], ["O", 0.6759, 0.2203, 0.7903], ["O", 0.3162, 0.1203, 0.9705], ["O", 0.0984, 0.8792, 0.5164], ["O", 0.2134, 0.6863, 0.5375], ["Hf", 0.1923, 0.0366, 0.0731], ["O", 0.4185, 0.0316, 0.568], ["O", 0.8461, 0.7259, 0.8253], ["Si", 0.4326, 0.175, 0.015], ["O", 0.6765, 0.216, 0.18], ["N", 0.0548, 0.3499, 0.1779], ["O", 0.7969, 0.5693, 0.4819], ["O", 0.1461, 0.0183, 0.3464], ["O", 0.8454, 0.3666, 0.1136], ["Hf", 0.2396, 0.5279, 0.5774], ["O", 0.1044, 0.4226, 0.5734], ["O", 0.7289, 0.1251, 0.5728], ["O", 0.2132, 0.3784, 0.0219], ["O", 0.0026, 0.5286, 0.0964], ["Si", 0.6039, 0.7253, 0.9603], ["O", 0.4199, 0.239, 0.4885], ["O", 0.6676, 0.9929, 0.2015], ["Si", 0.3455, 0.9791, 0.6649], ["O", 0.9403, 0.9395, 0.3764], ["O", 0.3067, 0.4534, 0.4438], ["O", 0.6201, 0.0181, 0.8188], ["O", 0.9415, 0.098, 0.7636], ["O", 0.5964, 0.8918, 0.6511], ["O", 0.169, 0.179, 0.1242], ["N", 0.2782, 0.3401, 0.2391]]}, "run_times": ["r²SCAN and HSE06 on the channel's crystal in our DFT code (4 atoms): 11 s on 16 vCPUs (Intel Xeon).", "melt, quench and vibrations of the glass with PET-MAD, 6 runs (116 atoms): 943 to 2,788 s each on 4 vCPUs (AMD EPYC, Intel Xeon).", "r²SCAN relaxation of the glass in our DFT code, 6 runs (116 atoms): 164 to 532 s each on 16 vCPUs (AMD EPYC, Intel Xeon).", "levels of the glass in our DFT code, once with HSE06 and twice with dielectric-dependent PBE0, 6 runs (116 atoms): 365 to 622 s each on 16 vCPUs (AMD EPYC, Intel Xeon).", "melt and quench of the insulator on the channel with PET-MAD, 10 runs (293 atoms): 816 to 1,824 s each on 16 vCPUs (AMD EPYC, Intel Xeon).", "r²SCAN relaxation of the stack in our DFT code, 10 runs (383 atoms): 462 to 1,471 s each on 16 vCPUs (Intel Xeon)."]}